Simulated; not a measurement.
{"formula": "Rb2GeSe3", "space_group": "P-1", "property": "electric field gradients and quadrupole couplings", "method": {"name": "r²SCAN+rVV10", "program": "dft", "known_error": "In our tests on 74 crystals, 83 quadrupole couplings of various elements lay typically 10% from the measured ones, and within 25% four times in five, though small ones can be far off."}, "notes": ["The gradients are for atoms at rest. Vzz is the tensor's principal value of largest size. A coupling is the size of eQVzz/h, for the isotope's tabulated quadrupole moment Q (Stone, IAEA, INDC(NDS)-0833, 2021). A site's number counts its element's sites in the structure's order.", "The remaining notes are on the crystal's structure and ground state.", "The gap in r²SCAN+rVV10 is typically 20 to 30% too narrow, by our tests."], "structure": {"cell": {"a": 7.093, "b": 7.648, "c": 8.904, "alpha": 73, "beta": 69.21, "gamma": 64.65}, "sites": [["Rb", "2i", 0.0865, 0.1957, 0.1319], ["Rb", "2i", 0.3342, 0.5563, 0.3174], ["Ge", "2i", 0.372, 0.0546, 0.6865], ["Se", "2i", 0.173, 0.3748, 0.7242], ["Se", "2i", 0.2687, 0.971, 0.4894], ["Se", "2i", 0.3869, 0.8136, 0.9129]], "relaxed_in": "r²SCAN+rVV10", "starting_structure": "a calculated one from the Alexandria database"}, "values": {"sites": {"Rb1": {"Vzz_1e21_V_per_m2": 3.17, "asymmetry": 0.18, "Vzz_axis": "at 46° to its shortest bond (to Se)", "isotope": "87Rb", "quadrupole_coupling_size_MHz": 10.2, "highest_NQR_line_MHz": 5.14}, "Rb2": {"Vzz_1e21_V_per_m2": 2.97, "asymmetry": 0.47, "Vzz_axis": "at 50° to its shortest bond (to Se)", "isotope": "87Rb", "quadrupole_coupling_size_MHz": 9.6, "highest_NQR_line_MHz": 4.97}, "Ge": {"Vzz_1e21_V_per_m2": -7.98, "asymmetry": 0.79, "isotope": "73Ge", "quadrupole_coupling_size_MHz": 37.8, "highest_NQR_line_MHz": 5.97}, "Se1": {"Vzz_1e21_V_per_m2": 39.1, "asymmetry": 0.14}, "Se2": {"Vzz_1e21_V_per_m2": -33.7, "asymmetry": 0.48}, "Se3": {"Vzz_1e21_V_per_m2": 40.5, "asymmetry": 0.09}}}, "ground_state": {"method": "r²SCAN+rVV10", "program": "dft", "energy_above_hull_meV_per_atom": 0, "magnetic_order": "none"}, "run_times": {"this_property": ["r²SCAN+rVV10 single point with electric field gradients (12 atoms, 120 k-points): 9 s on 16 vCPUs (AMD EPYC)."]}}